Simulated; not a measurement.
{"formula": "ScCrTeO6", "space_group": "P-31c", "property": "band gap", "method": {"name": "HSE06, without phonons or spin–orbit coupling, but for the values that name the coupling", "program": "dft", "known_error": "In our tests on 44 magnetic insulators of 3d metals, HSE06 missed the measured gap, mostly an edge of absorption, by 0.7 eV on average, and was usually too wide."}, "notes": ["Whether the gap is direct is judged in the zone of the magnetic cell, which is twice as large as the crystal's primitive cell and folds its bands.", "Excitations within a partly filled d shell can absorb light far below this gap.", "That is with the moments along c, and is only an estimate, since a magnet's band edges may be other states in the two methods.", "The remaining notes are on the crystal's structure and ground state.", "r²SCAN+U can choose the wrong magnetic order, or give one to a crystal that really has none."], "values": {"band_gap_eV": 4.12, "gap_type": "indirect", "least_direct_gap_eV": 4.24, "band_gap_with_spin_orbit_eV": 4.12, "sizes_of_the_largest_moments_within_atomic_spheres_μB": {"Cr": 2.44}}, "structure": {"cell": {"a": 5.056, "c": 9.101}, "sites": [["Sc", "2b", 0, 0, 0], ["Cr", "2c", "1/3", "2/3", 0.25], ["Te", "2d", "2/3", "1/3", 0.25], ["O", "12i", 0.0085, 0.3537, 0.6341]], "relaxed_in": "r²SCAN+U (U = 1 eV on Cr)", "starting_structure": "a calculated one from the Open Quantum Materials Database"}, "ground_state": {"method": "r²SCAN+U", "program": "dft", "energy_above_hull_meV_per_atom": 21, "band_gap_eV": 2.76, "band_gap_with_spin_orbit_eV": 2.77, "magnetic_order": "antiferromagnetic"}, "notes_on_the_results": {"notes": ["Spin–orbit coupling doesn't change the gap in r²SCAN+U on this structure, and so is taken not to change HSE06's."]}, "run_times": {"this_property": ["HSE06 single point with band energies (36 atoms, 16 k-points, bands at 5 k-points, spin-polarised): 1.9 min on 16 vCPUs (AMD EPYC)."]}}